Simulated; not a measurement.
{"formula": "Y2RuGeSi", "space_group": "C2/m", "property": "relaxed structure and formation energy", "method": {"name": "r²SCAN", "program": "dft", "known_error": "On alloys and other crystals with few anions or none in our tests, it missed measured formation enthalpies by 0.05 eV per atom and volumes by 1.5% on average. Its competing phases and elements may have used any of our builds. Put on one zero, their energies agreed within 0.13 meV per atom in nine of ten, but about one magnetic run in fifty ended in another state."}, "notes": ["A learned potential took the relaxation's first steps, and DFT finished it. No distortion of lower symmetry was looked for, except any that an order of spins or orbitals brings, so the crystal may be unstable against one.", "The hull is built from a list of measured and predicted phases of these elements, in the same method. Most of those were relaxed by a learned potential and then loosely by DFT, which in a few left the potential's cell as it was.", "In our tests the cohesive energies of 22 transition metals missed by 0.4 eV per atom on average, and a compound carries its elements' errors in proportion.", "The states at the Fermi level are averaged over about 0.1 eV.", "A label such as Y1 counts that element's sites, in the structure's order.", "Our list of phases has no other structure of this formula, so none was compared."], "caution": "Some of these results are doubtful; see the notes after them.", "values": {"formation_energy_eV_per_atom": -0.948, "energy_above_hull_meV_per_atom": 25, "cohesive_energy_eV_per_atom": 5.56, "band_gap_eV": 0.0, "states_at_fermi_level_per_eV_per_atom": 0.47, "unenhanced_sommerfeld_coefficient_mJ_per_K2_per_mol_of_atoms": 1.11, "density_g_per_cm3": 6.26, "volume_Å3_per_atom": 20.13, "magnetic_order": "ferromagnetic", "kind_of_order_is_decided_in_this_method": false, "net_moment_μB_per_formula_unit": 0.27, "dimensions_of_bonding": 3, "is_polar": false, "nearest_neighbours_Å": {"Ru–Si": 2.38, "Ru–Ge": 2.65, "Y–Ge": 2.92, "Y–Si": 2.92}, "neighbours": {"Y1": "2 Ge at 2.92 Å, 4 Ru (1 at 3.01, 1 at 3.10 and 2 at 3.13 Å), 5 Si (2 at 3.01, 2 at 3.12 and 1 at 3.40 Å) and 4 Y (1 at 3.46, 1 at 3.63 and 2 at 3.66 Å)", "Y2": "1 Si at 2.92 Å, 5 Ge (2 at 3.02, 2 at 3.07 and 1 at 3.19 Å), 2 Ru at 3.27 Å and 4 Y (1 at 3.51, 1 at 3.63 and 2 at 3.66 Å)", "Ru": "3 Si (2 at 2.38 and 1 at 2.43 Å), 1 Ge at 2.65 Å, 6 Y at 3.01 to 3.27 Å and 2 Ru at 3.14 Å", "Ge": "1 Ru at 2.65 Å, 1 Ge at 2.67 Å and 7 Y at 2.92 to 3.19 Å", "Si": "3 Ru (2 at 2.38 and 1 at 2.43 Å), 1 Si at 2.82 Å and 5 Y (1 at 2.92, 2 at 3.01 and 2 at 3.12 Å) [1 more Y at 3.40 Å]"}, "shortest_distances_of_other_pairs_Å": {"Ge–Si": 3.93}, "lowest_mixture_of_other_formulas": [{"formula": "Y4Ge3", "space_group": "I-43d", "share_of_atoms": 0.467, "formation_energy_eV_per_atom": -1.013, "structure_is_by_analogy": true}, {"formula": "YRu2Si2", "space_group": "I4/mmm", "share_of_atoms": 0.333, "formation_energy_eV_per_atom": -0.97, "structure_is_from": "the Materials Project"}, {"formula": "YRuSi", "space_group": "P4/nmm", "share_of_atoms": 0.2, "formation_energy_eV_per_atom": -0.886, "structure_is_by_analogy": true}], "energy_above_that_mixture_meV_per_atom": 25}, "structure": {"cell": {"a": 10.695, "b": 4.209, "c": 10.174, "beta": 118.48}, "sites": [["Y", "4i", 0.0032, 0, 0.1718], ["Y", "4i", 0.1855, 0, 0.6119], ["Ru", "4i", 0.2674, 0, 0.1218], ["Ge", "4i", 0.4892, 0, 0.6255], ["Si", "4i", 0.3508, 0, 0.9373]], "relaxed_in": "r²SCAN", "before_relaxation": {"source": "a calculated one from the Open Quantum Materials Database", "space_group": "C2/m", "cell": {"a": 10.712, "b": 4.226, "c": 10.198, "beta": 118.49}, "sites": [["Y", "4i", 0.0031, 0, 0.1719], ["Y", "4i", 0.186, 0, 0.6127], ["Ru", "4i", 0.268, 0, 0.1226], ["Ge", "4i", 0.4878, 0, 0.6247], ["Si", "4i", 0.3529, 0, 0.9369]]}}, "notes_on_the_results": {"notes": ["The formation energy is relative to hcp Y (ferromagnetic in r²SCAN, unlike the real metal; the moments lower that metal by about 40 meV per Y atom), hcp Ru, diamond Ge and diamond Si.", "The magnetic order is undecided, since a rougher run with opposed spins, which are slight within the atomic spheres, ended near or below parallel spins and wasn't followed up. DFT often gives a metal weak moments that the real one lacks, so this one's may not be real."]}, "run_times": {"relaxation_and_ground_state": ["The learned potential PET-MAD, first guess at the structure, which DFT may not use (10 atoms): 7 s on 4 vCPUs (AMD EPYC).", "r²SCAN single point, 2 runs (10 atoms): 13 s (160 k-points, light settings) and 22 s (64 k-points, spin-polarised) on 4 vCPUs (AMD EPYC).", "r²SCAN single point, 9 runs: from 9 s (10 atoms, 160 k-points, spin-polarised, light settings) to 66 s (20 atoms, 80 k-points, spin-polarised, light settings) on 16 vCPUs (AMD EPYC), summing to 4.5 min.", "r²SCAN relaxation, 2 runs (10 atoms): 14 s (225 k-points, 5 steps) and 31 s (240 k-points, spin-polarised, 6 steps) on 16 vCPUs (AMD EPYC).", "r²SCAN single point with band energies (10 atoms, 480 k-points, bands at 315 k-points, spin-polarised): 49 s on 16 vCPUs (AMD EPYC).", "Together these used 1.7 vCPU-hours."]}}